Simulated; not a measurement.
{"formula": "LiRhF6", "space_group": "R-3", "property": "phonon spectrum", "method": {"name": "harmonic phonons by finite displacements in r²SCAN", "program": "The DFT code for the forces and phonopy 4.13 for the interpolation, with our own scripts for the force constants and sums", "known_error": "In our tests of r²SCAN on magnetic insulators, mostly with a U, the highest optical frequency at Γ, without any longitudinal shift, was typically 1% from the measured one and at worst 35% (17 crystals), and the entropy, which lacks the spins' part, up to 22% too low (4)."}, "notes": ["The force constants are from frozen waves at 8 distinct wavevectors, on a superlattice that is at least 9 Å across. One further wave was calculated apart, and the interpolation doesn't use it.", "Its magnetic state has less symmetry than its space group, as has any distortion that comes with it, which can split modes, and where it makes two kinds of one named point, the softer is listed.", "The LO–TO splitting is from Born charges and ε∞ found by perturbation theory with PBEsol+U, on the crystal as relaxed in PBEsol+U, with a U of 3.5 eV on Rh, so the longitudinal modes and the highest frequency are less sure than the rest.", "The optical frequencies at Γ are without the shift of the longitudinal modes.", "The sums over the modes are given whether or not the crystal survives to each temperature, and leave out anharmonicity, thermal expansion and the spins' part.", "An instability between the calculated wavevectors could be missed, as could a weak one to a uniform strain.", "The Debye temperature is that of a Debye spectrum with the same mean frequency, and can lie far from the usual one, which rests on the sound waves.", "A negative frequency is an imaginary one.", "Wavevectors q are in the reciprocal axes of the conventional cell.", "The remaining notes are on the crystal's structure and ground state.", "r²SCAN can choose the wrong magnetic order, or give one to a crystal that really has none."], "caution": "Some of these results are doubtful; see the notes after them.", "values": {"has_imaginary_modes": false, "highest_frequency_cm-1": 709, "optical_frequencies_at_gamma_cm-1": [107, 112, 150, 196, 214, 237, 239, 258, 267, 275, 278, 286, 302, 325, 349, 394, 566, 626, 634, 636, 647], "highest_longitudinal_frequency_at_gamma_cm-1": 697, "frequencies_at_zone_boundary_cm-1": {"q = (0, 0, 3/2)": [37, 66, 70, 101, 105, 130, 137, 212, 229, 233, 242, 253, 258, 290, 304, 311, 322, 364, 391, 569, 617, 622, 627, 709], "q = (1/2, 0, 1/2)": [60, 72, 77, 98, 104, 108, 184, 208, 229, 239, 240, 242, 275, 287, 304, 318, 334, 360, 460, 570, 618, 628, 634, 692], "q = (0, 1/2, 1)": [63, 67, 95, 104, 119, 126, 200, 215, 233, 236, 253, 254, 271, 274, 297, 316, 329, 353, 457, 579, 626, 638, 648, 681]}, "dispersion_cm-1": {"(ζ, 0, 0)": {"ζ = 0": [0, 0, 0, 107, 112, 150, 197, 220, 238, 239, 258, 267, 275, 286, 298, 307, 347, 374, 394, 566, 632, 636, 643, 687], "ζ = 3/8*": [59, 64, 91, 98, 105, 125, 201, 210, 232, 238, 240, 251, 272, 284, 298, 307, 344, 355, 458, 569, 621, 633, 640, 692], "ζ = 3/4*": [-25, 70, 88, 95, 107, 125, 191, 210, 225, 237, 242, 268, 275, 292, 295, 309, 314, 362, 412, 570, 619, 626, 649, 682], "ζ = 9/8*": [52, 65, 88, 99, 106, 135, 189, 207, 233, 240, 248, 253, 261, 290, 301, 304, 329, 359, 401, 567, 620, 629, 635, 704], "ζ = 3/2": [63, 67, 95, 104, 119, 126, 200, 215, 233, 236, 253, 254, 271, 274, 297, 316, 329, 353, 457, 579, 626, 638, 648, 681]}, "(ζ, ζ, 0)": {"ζ = 0": [0, 0, 0, 107, 112, 150, 196, 223, 239, 239, 258, 267, 275, 286, 300, 302, 345, 378, 394, 566, 628, 636, 645, 688], "ζ = 1/6*": [36, 60, 79, 100, 108, 133, 189, 204, 229, 240, 247, 260, 272, 288, 290, 309, 345, 363, 442, 567, 623, 634, 640, 696], "ζ = 1/4*": [54, 71, 90, 95, 105, 119, 188, 205, 231, 233, 241, 257, 271, 282, 290, 309, 341, 355, 455, 570, 619, 638, 641, 690], "ζ = 1/3*": [54, 74, 90, 98, 107, 117, 199, 208, 226, 233, 245, 254, 268, 281, 289, 297, 334, 353, 438, 574, 617, 642, 649, 676], "ζ = 1/2": [67, 71, 98, 99, 114, 123, 206, 218, 225, 230, 239, 258, 264, 268, 282, 310, 331, 358, 369, 582, 613, 647, 653, 667]}, "(0, 0, ζ)": {"ζ = 0": [0, 0, 0, 107, 112, 150, 196, 215, 239, 242, 258, 275, 276, 278, 293, 316, 336, 394, 394, 566, 629, 635, 636, 694], "ζ = 3/8*": [22, 24, 36, 106, 111, 147, 198, 212, 232, 243, 256, 269, 275, 282, 294, 312, 333, 385, 398, 566, 628, 632, 634, 697], "ζ = 3/4*": [43, 45, 69, 99, 108, 141, 189, 203, 227, 243, 252, 255, 269, 287, 300, 307, 329, 375, 397, 567, 624, 627, 631, 702], "ζ = 9/8*": [57, 61, 77, 94, 103, 134, 150, 209, 228, 237, 245, 252, 262, 289, 304, 308, 324, 367, 393, 568, 619, 623, 628, 707], "ζ = 3/2": [37, 66, 70, 101, 105, 130, 137, 212, 229, 233, 242, 253, 258, 290, 304, 311, 322, 364, 391, 569, 617, 622, 627, 709]}}, "density_of_states": {"bin_width_cm-1": 40, "percent_of_modes": [1, 8, 13, 3, 2, 14, 15, 11, 6, 2, 1, 2, 0, 0, 4, 8, 6, 3]}, "mean_frequency_cm-1": 306, "mean_frequency_by_element_cm-1": {"Li": 298, "Rh": 289, "F": 310}, "debye_temperature_of_the_mean_frequency_K": 587, "widest_gap_cm-1": 80, "branch_groups": [{"branches": 19, "range_cm-1": [0, 484], "kinetic_energy_percent": {"F": 73, "Li": 16, "Rh": 11}}, {"branches": 1, "range_cm-1": [564, 584], "kinetic_energy_percent": {"F": 99}}, {"branches": 4, "range_cm-1": [603, 709], "kinetic_energy_percent": {"F": 78, "Rh": 22}}], "zero_point_energy_meV_per_atom": 56.9, "vibrational_free_energy_meV_per_atom": {"50 K": 57, "100 K": 54, "200 K": 42, "298 K": 21, "600 K": -79, "1000 K": -269}, "vibrational_entropy_J_per_K_mol_atoms": {"50 K": 2.4, "100 K": 7.0, "200 K": 16.3, "298 K": 23.7, "600 K": 39.2, "1000 K": 51.5}, "isochoric_heat_capacity_J_per_K_mol_atoms": {"50 K": 4.2, "100 K": 9.8, "200 K": 16.9, "298 K": 20.2, "600 K": 23.5, "1000 K": 24.4}, "isochoric_specific_heat_at_298_K_J_per_g_K": 0.723, "mean_on_site_force_constant_N_per_m": {"Li": 39, "Rh": 889, "F": 149}, "rms_displacement_along_one_axis_at_298_K_Å": null, "rms_displacement_along_one_axis_at_0_K_Å": null, "rms_displacement_by_axis_at_298_K_Å": null}, "structure": {"cell": {"a": 4.96, "c": 13.51}, "sites": [["Li", "3a", 0, 0, 0], ["Rh", "3b", 0, 0, 0.5], ["F", "18f", 0.0154, 0.3741, 0.2472]], "relaxed_in": "r²SCAN", "starting_structure": "a measured one from the Crystallography Open Database"}, "ground_state": {"method": "r²SCAN", "program": "dft", "energy_above_hull_meV_per_atom": 0, "magnetic_order": "antiferromagnetic"}, "notes_on_the_results": {"notes": ["No mode is imaginary at the wavevectors that were calculated. Between them the interpolation dips to 30i cm⁻¹ in a few modes, which is probably its own error. Calculated directly at q = (1/5, 0, 4/5), where it gave 30i, the lowest mode is 48 cm⁻¹. At its other dips, calculated directly, the lowest mode is 35 cm⁻¹ at q = (0, 1/5, 2/5).", "The zone's boundary is listed only where a wave doubles the cell. The softest mode there has 74% of its kinetic energy on F and 26% on Li. Li moves furthest.", "The displacements are unsettled and may be far off, and the sums at 50 to 200 K are less sure than the rest, since they rest on the longest waves, which the interpolation makes too soft.", "The forces are those of its calculated antiferromagnetic order at 0 K.", "The dispersion's lines are in the reciprocal axes of the conventional cell, and run from Γ up to the wave that doubles the primitive cell. A point with * is interpolated, which is least sure for the lowest branches, and can make a real mode imaginary. At ζ = 0 the longitudinal modes have their shift for that direction. On a superlattice under 10 Å across, a low mode with * can be off by half or more, as one was in our test of HfVGe. The moments make some equivalent directions unlike. Each line is only one of those, and its indices don't say which. Here the interpolation may well make the lowest modes too soft.", "The remaining notes are on the crystal's structure and ground state.", "In its magnetic order, a distortion strains the crystal by up to 0.8% and shifts atoms by up to 0.02 Å, which is averaged out in the structure that is given.", "Without a U, the gap in r²SCAN of a compound with moments on an open d shell can be several times too narrow.", "The ground state leaves out spin–orbit coupling, which is strong on Rh, and can change or remove the moments, and with them the order and any gap."]}, "run_times": {"this_property": ["r²SCAN single point, 150 runs (spin-polarised): from 24 s (16 atoms, 384 k-points) to 5.8 min (80 atoms, 60 k-points) on 16 vCPUs (AMD EPYC), summing to 3.8 h.", "PBEsol+U single point, 4 runs (16 atoms, spin-polarised): from 10 s (24 k-points, light settings) to 23 s (60 k-points) on 4 vCPUs (AMD EPYC), summing to 62 s.", "PBEsol+U single point (16 atoms, 192 k-points, spin-polarised): 14 s on 16 vCPUs (AMD EPYC).", "PBEsol+U search for the lowest filling of the orbitals, 2 runs (16 atoms, 18 k-points, spin-polarised, light settings): 5 to 43 s each on 4 vCPUs (AMD EPYC).", "PBEsol+U relaxation (16 atoms, 96 k-points, spin-polarised, 8 steps): 20 s on 16 vCPUs (AMD EPYC).", "PBEsol+U single point with band energies, 2 runs (16 atoms, 192 k-points, spin-polarised): 20 s (bands at 52 k-points) and 22 s (bands at 305 k-points) on 16 vCPUs (AMD EPYC).", "PBEsol+U DFPT permittivity and Born charges with their ground state (16 atoms, 192 k-points, further k-points of its own for the field's response, spin-polarised): 3.8 min on 16 vCPUs (AMD EPYC).", "phonopy, phonon spectrum and thermal properties from given force constants (8 atoms): 4 s on 4 vCPUs (AMD EPYC).", "phonopy, phonon density of states from given force constants (8 atoms): 3 s on 4 vCPUs (AMD EPYC).", "phonopy, phonon dispersion from given force constants (8 atoms): 1 s on 4 vCPUs (AMD EPYC).", "Together these used 62 vCPU-hours."]}}